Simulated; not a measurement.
{"formula": "Ag3IO6", "space_group": "C2/m", "property": "spin–orbit splittings at the band edges", "method": {"name": "r²SCAN with spin–orbit coupling", "program": "dft", "known_error": "In our tests on 11 semiconductors with no atom heavier than tellurium, r²SCAN's split-off energies were typically 5% under the measured ones (in Carrier and Wei, arXiv:cond-mat/0403409), while its gaps are usually too narrow, and its spin splittings have had only one test against measurement (Sakano et al., arXiv:1205.3005)."}, "notes": ["The bands, and so the gap, were made self-consistent with spin–orbit coupling, with no atom moved.", "The crystal has an inversion, which with time reversal keeps every level twofold, so no band's spins are split.", "Coordinates of k are in the reciprocal axes of the conventional cell.", "The remaining notes are on the crystal's structure and ground state.", "r²SCAN puts Cu's and Ag's filled d levels too high, so such a compound's gap is typically 0.8 to 1.5 eV too narrow, and can close."], "values": {"r²SCAN_gap_without_the_coupling_eV": 0.29, "r²SCAN_gap_with_the_coupling_eV": 0.29, "valence_top_at": "Γ", "conduction_bottom_at": "near k = (0.58, 0.39, 0.08)", "valence_spin_splitting_meV": 0, "valence_spin_splitting_coefficient_α_eV_Å": 0, "conduction_spin_splitting_meV": 0, "conduction_spin_splitting_coefficient_α_eV_Å": 0}, "structure": {"cell": {"a": 10.651, "b": 5.346, "c": 4.942, "beta": 111.27}, "sites": [["Ag", "2a", 0, 0, 0], ["Ag", "4i", 0.2281, 0, 0.7165], ["I", "2d", 0, 0.5, 0.5], ["O", "4i", 0.3385, 0, 0.1882], ["O", "8j", 0.0813, 0.2477, 0.3358]], "relaxed_in": "r²SCAN", "starting_structure": "a calculated one from the Alexandria database"}, "ground_state": {"method": "r²SCAN", "program": "dft", "energy_above_hull_meV_per_atom": 53, "magnetic_order": "none"}, "notes_on_the_results": {"notes": ["Without the coupling, neither edge is a threefold level that lies clear of the other bands, so no split-off energy is given."]}, "run_times": {"this_property": ["r²SCAN+SOC single point with band energies (10 atoms, 120 k-points, with a search for the band edges over many further k-points): 14 s on 16 vCPUs (Intel Xeon)."]}}